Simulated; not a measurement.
{"formula": "Cs2ThSnTe4", "space_group": "P2/m", "property": "orbital make-up of the electronic states", "method": {"name": "r²SCAN+rVV10, with Löwdin's projections of the states", "program": "our DFT code", "known_error": "In our tests on 61 crystals, our DFT code and VASP agreed within 0.05 eV on a centre and 1 point on a share nine times in ten, but another choice of orbitals often changes a share by 10 to 60% of itself, and typically moves a centre by 0.1 eV, or by 0.3 for an early metal's d and 0.7 for a metal's p."}, "notes": ["Our DFT code projects the states on free atoms' orbitals, made orthogonal by Löwdin's method, and our own script averages over energy, so counts and shares are approximate.", "A shell's centre is the mean energy of the middle 80% of its filled states, over all its element's atoms, and its marks are the means around their 10% and 90% points. Its count includes its share of the bonds, so a formally empty shell has one too.", "Energies are from the valence-band top, and states are counted down to −12 eV, or −17 for Cs 5p, Th 6d, Sn 5s, Sn 5p, Te 5s and Te 5p. A shell may have gaps between its marks, so its centre is a mean and needn't be a level. Weight in a distant band can pull a mark far out, and the centre too.", "The shares of the highest filled and the lowest empty state are means over any states that are degenerate with them. Those within 0.3 eV can differ, since a flatter band nearby can outweigh that state.", "In reality the 5f states of Th are much changed by spin–orbit coupling and by correlation, which are left out, so their figures are only a rough guide.", "The rest of the states lies in shells that aren't named, such as most elements' outer s, or in no orbital, as between the atoms. Most metals' empty p shells aren't projected on, so their neighbours' counts and shares take in part of that weight.", "The empty d shell of Cs isn't projected on, so the other atoms' shares take in part of that weight.", "The d shell of Th is wide enough to take in part of the neighbours' states, so its weight in the filled states can be too high.", "The f shell of Th is empty in the free atom, so its count is mixed in from other states, and its weight in the filled states depends much on the projection.", "r²SCAN puts the empty f levels of Th too low, so their share of the lowest empty states can be too high.", "These states are calculated without spin–orbit coupling, which would split Cs 5p, Sn 5p, Te 5p, Th 5f and Th 6d.", "The remaining notes are on the crystal's structure and ground state.", "Without spin–orbit coupling, a narrow gap in r²SCAN+rVV10 of a compound of Sb, Te, Hg or Tl can be too wide as well as too narrow."], "values": {"filled_shells": {"Cs 5p": {"electrons_per_atom": 6.0, "centre_eV": -9.04, "lower_mark_eV": -9.4, "upper_mark_eV": -8.8}, "Th 6d": {"electrons_per_atom": 2.4, "centre_eV": null, "lower_mark_eV": null, "upper_mark_eV": -1.0}, "Th 5f": {"electrons_per_atom": 0.6, "centre_eV": -1.35, "lower_mark_eV": -3.7, "upper_mark_eV": -0.5}, "Sn 5s": {"electrons_per_atom": 1.9, "centre_eV": -5.46, "lower_mark_eV": -8.4, "upper_mark_eV": -0.3}, "Sn 5p": {"electrons_per_atom": 1.8, "centre_eV": null, "lower_mark_eV": null, "upper_mark_eV": -1.6}, "Te 5s": {"electrons_per_atom": 1.7, "centre_eV": -10.51, "lower_mark_eV": -11.0, "upper_mark_eV": -8.7}, "Te 5p": {"electrons_per_atom": 4.7, "centre_eV": -1.93, "lower_mark_eV": -3.4, "upper_mark_eV": -0.8}}, "shares_within_0.3_eV_of_the_valence_band_top_percent": {"Te 5p": 63, "Sn 5s": 20, "Th 6d": 8, "Th 5f": 5, "Sn 5p": 1, "the rest": 4}, "shares_within_0.3_eV_of_the_conduction_band_bottom_percent": {"Th 6d": 69, "Te 5p": 6, "Th 5f": 5, "Te 5s": 1, "the rest": 19}, "shares_of_the_highest_filled_state_percent": {"Te 5p": 66, "Sn 5s": 23, "Th 5f": 7, "Te 5s": 1, "the rest": 4}, "shares_of_the_lowest_empty_state_percent": {"Th 6d": 70, "Te 5p": 4, "the rest": 26}}, "structure": {"cell": {"a": 8.107, "b": 4.642, "c": 9.148, "beta": 106.56}, "sites": [["Cs", "1a", 0, 0, 0], ["Cs", "1e", 0.5, 0.5, 0], ["Th", "1f", 0, 0.5, 0.5], ["Sn", "1g", 0.5, 0, 0.5], ["Te", "2m", 0.227, 0, 0.6936], ["Te", "2n", 0.2599, 0.5, 0.3072]], "relaxed_in": "r²SCAN+rVV10", "starting_structure": "a calculated one from the Alexandria database"}, "ground_state": {"method": "r²SCAN+rVV10", "program": "our DFT code", "energy_above_hull_meV_per_atom": 4, "magnetic_order": "none"}, "notes_on_the_results": {"notes": ["Part of Th 6d lies far down, among the s bands, which pull its lower mark down to −9.5 eV, and can pull its centre too, which comes out at −2.93 eV, so neither is given as a value.", "Part of Sn 5p lies far down, among the s bands, which pull its lower mark down to −9.6 eV, and can pull its centre too, which comes out at −3.28 eV, so neither is given as a value.", "The highest energy at which Cs 5p holds most of the states is −8.62 eV, and the next band begins 1.85 eV above that."]}, "run_times": {"this_property": ["Our DFT code, r²SCAN+rVV10 single point with density of states (8 atoms, 72 k-points, 588-point k-mesh for the density of states): 16 s on 16 vCPUs (AMD EPYC)."]}}